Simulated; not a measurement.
{"formula": "Rb2CrF5", "space_group": "Pnma", "property": "phonon spectrum", "method": {"name": "harmonic phonons by finite displacements in r²SCAN+U", "program": "The DFT code for the forces and phonopy 4.13 for the interpolation, with our own scripts for the force constants and sums", "known_error": "In our tests of r²SCAN on magnetic insulators, mostly with a U, the highest optical frequency at Γ, without any longitudinal shift, was typically 1% from the measured one and at worst 35% (17 crystals), and the entropy, which lacks the spins' part, up to 22% too low (4)."}, "notes": ["The force constants are from frozen waves at 8 distinct wavevectors, on a superlattice that is at least 11 Å across.", "The LO–TO splitting is from Born charges and ε∞ found by perturbation theory with PBEsol+U, on the crystal as relaxed in PBEsol+U, with a U of 2.8 eV on Cr, so the longitudinal modes and the highest frequency are less sure than the rest.", "The optical frequencies at Γ are without the shift of the longitudinal modes.", "The sums over the modes are given whether or not the crystal survives to each temperature, and leave out anharmonicity, thermal expansion and the spins' part.", "An instability between the calculated wavevectors could be missed, as could a weak one to a uniform strain.", "The Debye temperature is that of a Debye spectrum with the same mean frequency, and can lie far from the usual one, which rests on the sound waves.", "The dispersion's lines are in the reciprocal axes of the conventional cell, and run from Γ up to the wave that doubles the primitive cell. A point with * is interpolated, which is least sure for the lowest branches, and can make a real mode imaginary. At ζ = 0 the longitudinal modes have their shift for that direction. Only the lowest and the highest modes are listed, and … stands for the rest.", "Wavevectors q are in the reciprocal axes of the conventional cell.", "The remaining notes are on the crystal's structure and ground state.", "In our tests on five chlorides and bromides, the gap in r²SCAN with a U was up to 1.5 eV too narrow. We have tested no fluoride, whose gap may be several eV too narrow.", "r²SCAN+U can choose the wrong magnetic order, or give one to a crystal that really has none."], "structure": {"cell": {"a": 7.483, "b": 5.75, "c": 11.996}, "sites": [["Rb", "4c", 0.0103, 0.25, 0.2243], ["Rb", "4c", 0.352, 0.25, 0.9162], ["Cr", "4c", 0.3424, 0.25, 0.5618], ["F", "4a", 0, 0, 0], ["F", "4c", 0.2126, 0.25, 0.4235], ["F", "4c", 0.4863, 0.25, 0.6905], ["F", "8d", 0.1955, 0.0137, 0.6181]], "relaxed_in": "r²SCAN+U (U = 1 eV on Cr)", "starting_structure": "a measured one from the Crystallography Open Database"}, "values": {"has_imaginary_modes": false, "highest_frequency_cm-1": 602, "optical_frequencies_at_gamma_cm-1": [36, 44, 52, 54, 62, 66, 66, 70, 74, 75, 81, 82, 83, 85, 88, 88, 92, 92, 93, 94, 94, 94, 96, 103, 107, 108, 108, 110, 111, 115, 116, 120, 121, 121, 132, 140, 142, 147, 152, 167, 170, 191, 191, 197, 199, 199, 199, 208, 208, 213, 217, 230, 232, 239, 241, 250, 256, 261, 263, 268, 271, 277, 286, 287, 288, 289, 290, 294, 297, 304, 305, 314, 316, 439, 439, 442, 442, 460, 466, 511, 516, 517, 524, 533, 533, 543, 547, 558, 559, 569, 581, 586, 596], "highest_longitudinal_frequency_at_gamma_cm-1": 602, "frequencies_at_zone_boundary_cm-1": {"q = (0, 0, 1/2)": [30, 30, 32, 32, 44, 44, 52, 52, 69, 69, 70, 70, 75, 75, 84, 84, 87, 87, 88, 88, 92, 92, 94, 94, 94, 94, 104, 104, 109, 109, 113, 113, 114, 114, 120, 120, 142, 142, 147, 147, 149, 149, 169, 169, 193, 193, 195, 195, 200, 200, 208, 208, 216, 216, 230, 230, 240, 240, 253, 253, 262, 262, 270, 270, 280, 280, 289, 289, 292, 292, 297, 297, 304, 304, 315, 315, 439, 439, 442, 442, 463, 463, 516, 516, 528, 528, 533, 533, 550, 550, 561, 561, 583, 583, 601, 601], "q = (1/2, 0, 0)": [44, 44, 45, 45, 54, 54, 66, 66, 73, 73, 74, 74, 75, 75, 77, 77, 86, 86, 88, 88, 89, 89, 92, 92, 98, 98, 103, 103, 107, 107, 110, 110, 118, 118, 118, 118, 127, 127, 146, 146, 150, 150, 171, 171, 193, 193, 194, 194, 199, 199, 210, 210, 217, 217, 234, 234, 237, 237, 256, 256, 263, 263, 265, 265, 273, 273, 288, 288, 289, 289, 303, 303, 305, 305, 320, 320, 441, 441, 442, 442, 472, 472, 517, 517, 523, 523, 532, 532, 544, 544, 568, 568, 588, 588, 591, 591], "q = (1/2, 0, 1/2)": [45, 45, 47, 47, 49, 49, 66, 66, 67, 67, 68, 68, 82, 82, 86, 86, 87, 87, 87, 87, 90, 90, 90, 90, 98, 98, 103, 103, 108, 108, 110, 110, 119, 119, 120, 120, 121, 121, 145, 145, 150, 150, 172, 172, 193, 193, 194, 194, 199, 199, 210, 210, 217, 217, 235, 235, 237, 237, 256, 256, 263, 263, 266, 266, 273, 273, 287, 287, 289, 289, 303, 303, 305, 305, 320, 320, 440, 440, 442, 442, 476, 476, 516, 516, 517, 517, 532, 532, 544, 544, 566, 566, 591, 591, 591, 591], "q = (0, 1/2, 0)": [49, 49, 56, 56, 60, 60, 64, 64, 67, 67, 76, 76, 81, 81, 82, 82, 89, 89, 94, 94, 95, 95, 100, 100, 106, 106, 110, 110, 111, 111, 112, 112, 117, 117, 126, 126, 149, 149, 153, 153, 162, 162, 164, 164, 168, 168, 169, 169, 211, 211, 214, 214, 229, 229, 232, 232, 236, 236, 237, 237, 267, 267, 272, 272, 282, 282, 283, 283, 286, 286, 292, 292, 319, 319, 327, 327, 438, 438, 441, 441, 489, 489, 492, 492, 536, 536, 544, 544, 546, 546, 551, 551, 577, 577, 591, 591], "q = (0, 1/2, 1/2)": [49, 49, 57, 57, 60, 60, 60, 60, 71, 71, 77, 77, 80, 80, 84, 84, 88, 88, 92, 92, 97, 97, 100, 100, 106, 106, 109, 109, 110, 110, 111, 111, 114, 114, 130, 130, 150, 150, 153, 153, 162, 162, 163, 163, 169, 169, 169, 169, 211, 211, 215, 215, 230, 230, 233, 233, 236, 236, 236, 236, 262, 262, 276, 276, 282, 282, 283, 283, 285, 285, 293, 293, 321, 321, 326, 326, 439, 439, 440, 440, 491, 491, 491, 491, 534, 534, 541, 541, 550, 550, 550, 550, 577, 577, 592, 592], "q = (1/2, 1/2, 1/2)": [58, 58, 58, 58, 71, 71, 71, 71, 75, 75, 75, 75, 79, 79, 79, 79, 88, 88, 88, 88, 96, 96, 96, 96, 108, 108, 108, 108, 114, 114, 114, 114, 120, 120, 120, 120, 150, 150, 150, 150, 160, 160, 160, 160, 171, 171, 171, 171, 213, 213, 213, 213, 235, 235, 235, 235, 238, 238, 238, 238, 260, 260, 260, 260, 282, 282, 282, 282, 290, 290, 290, 290, 325, 325, 325, 325, 441, 441, 441, 441, 490, 490, 490, 490, 533, 533, 533, 533, 555, 555, 555, 555, 581, 581, 581, 581], "q = (1/2, 1/2, 0)": [58, 58, 58, 58, 70, 70, 70, 70, 76, 76, 76, 76, 78, 78, 78, 78, 88, 88, 88, 88, 96, 96, 96, 96, 106, 106, 106, 106, 114, 114, 114, 114, 120, 120, 120, 120, 151, 151, 151, 151, 160, 160, 160, 160, 171, 171, 171, 171, 213, 213, 213, 213, 235, 235, 235, 235, 238, 238, 238, 238, 261, 261, 261, 261, 281, 281, 281, 281, 290, 290, 290, 290, 325, 325, 325, 325, 440, 440, 440, 440, 490, 490, 490, 490, 533, 533, 533, 533, 556, 556, 556, 556, 580, 580, 580, 580]}, "dispersion_cm-1": {"(ζ, 0, 0)": {"ζ = 0": [0, 0, 0, 36, 44, 52, 54, 64, 66, 67, 70, 74, 75, 81, 82, 83, 85, "…", 569, 581, 586, 587, 600], "ζ = 1/4*": [25, 25, 41, 42, 52, 53, 55, 65, 67, 68, 70, 74, 75, 80, 81, "…", 572, 573, 588, 590, 598], "ζ = 1/2": [44, 44, 45, 45, 54, 54, 66, 66, 73, 73, 75, 75, 75, 75, 77, 77, 86, 86, 88, 88, 89, 89, 92, 92, 98, 98, 103, 103, 107, 107, "…", 532, 532, 544, 544, 568, 568, 588, 588, 591, 591]}, "(0, ζ, 0)": {"ζ = 0": [0, 0, 0, 36, 44, 52, 54, 62, 66, 66, 70, 74, 75, 81, 83, 83, 85, "…", 559, 569, 581, 586, 586, 596], "ζ = 1/4*": [34, 35, 40, 49, 55, 55, 62, 65, 67, 67, 71, 78, 78, 80, 81, "…", 566, 572, 580, 590, 592], "ζ = 1/2": [49, 49, 56, 56, 60, 60, 64, 64, 67, 67, 76, 76, 81, 81, 82, 82, 89, 89, 94, 94, 95, 95, 100, 100, 106, 106, 110, 110, 111, 111, "…", 544, 544, 546, 546, 551, 551, 577, 577, 591, 591]}, "(0, 0, ζ)": {"ζ = 0": [0, 0, 0, 36, 45, 52, 54, 62, 66, 66, 70, 74, 75, 81, 82, 84, 85, "…", 561, 581, 586, 596, 602], "ζ = 1/4*": [16, 16, 27, 39, 41, 45, 51, 62, 67, 68, 70, 72, 78, 79, 82, "…", 561, 581, 585, 598, 602], "ζ = 1/2": [30, 30, 32, 32, 44, 44, 52, 52, 69, 69, 69, 69, 75, 75, 84, 84, 87, 87, 88, 88, 92, 92, 94, 94, 94, 94, 104, 104, 109, 109, "…", 533, 533, 550, 550, 561, 561, 583, 583, 601, 601]}}, "density_of_states": {"bin_width_cm-1": 40, "percent_of_modes": [1, 13, 22, 7, 7, 10, 8, 9, 2, 0, 2, 4, 3, 7, 6, 0]}, "mean_frequency_cm-1": 238, "mean_frequency_by_element_cm-1": {"Rb": 86, "Cr": 337, "F": 278}, "debye_temperature_of_the_mean_frequency_K": 456, "widest_gap_cm-1": 111, "branch_groups": [{"branches": 76, "range_cm-1": [0, 327], "kinetic_energy_percent": {"F": 59, "Rb": 32}}, {"branches": 4, "range_cm-1": [438, 452], "kinetic_energy_percent": {"F": 97}}, {"branches": 16, "range_cm-1": [460, 602], "kinetic_energy_percent": {"F": 70, "Cr": 30}}], "zero_point_energy_meV_per_atom": 44.2, "vibrational_free_energy_meV_per_atom": {"50 K": 44, "100 K": 40, "200 K": 23, "298 K": -3, "600 K": -124, "1000 K": -342}, "vibrational_entropy_J_per_K_mol_atoms": {"50 K": 3.6, "100 K": 10.4, "200 K": 21.6, "298 K": 29.7, "600 K": 45.8, "1000 K": 58.3}, "isochoric_heat_capacity_J_per_K_mol_atoms": {"50 K": 6.7, "100 K": 12.9, "200 K": 19.1, "298 K": 21.7, "600 K": 24.0, "1000 K": 24.6}, "isochoric_specific_heat_at_298_K_J_per_g_K": 0.546, "mean_on_site_force_constant_N_per_m": {"Rb": 42, "Cr": 455, "F": 113}, "rms_displacement_along_one_axis_at_298_K_Å": {"Rb": 0.127, "Cr": 0.088, "F": 0.13}, "rms_displacement_along_one_axis_at_0_K_Å": {"Rb": 0.05, "Cr": 0.041, "F": 0.068}, "rms_displacement_by_axis_at_298_K_Å": {"Rb": {"a": 0.132, "b": 0.118, "c": 0.13}, "Cr": {"a": 0.09, "b": 0.083, "c": 0.09}, "F": {"a": 0.135, "b": 0.122, "c": 0.133}}}, "ground_state": {"method": "r²SCAN+U", "program": "dft", "energy_above_hull_meV_per_atom": 0, "magnetic_order": "antiferromagnetic"}, "notes_on_the_results": {"notes": ["The zone's boundary is listed only where a wave doubles the cell. The softest mode there has 57% of its kinetic energy on Rb, 27% on F and 15% on Cr, and moves the atoms mostly along a. Rb moves furthest.", "The forces are those of its calculated antiferromagnetic order at 0 K."]}, "run_times": {"this_property": ["r²SCAN+U single point, 131 runs (spin-polarised): from 18 s (32 atoms, 32 k-points) to 95 s (64 atoms, 16 k-points) on 16 vCPUs (AMD EPYC), summing to 2.1 h.", "PBEsol+U single point (32 atoms, 16 k-points, spin-polarised): 34 s on 4 vCPUs (AMD EPYC).", "PBEsol+U single point (32 atoms, 80 k-points, spin-polarised): 32 s on 16 vCPUs (AMD EPYC).", "PBEsol+U relaxation (32 atoms, 16 k-points, spin-polarised, 4 steps): 20 s on 16 vCPUs (AMD EPYC).", "PBEsol+U single point with band energies, 2 runs (32 atoms, 80 k-points, spin-polarised): 57 s (bands at 59 k-points) and 72 s (bands at 58 k-points) on 16 vCPUs (AMD EPYC).", "PBEsol+U DFPT permittivity and Born charges with their ground state (32 atoms, 16 k-points, further k-points of its own for the field's response, spin-polarised): 52 s on 16 vCPUs (AMD EPYC).", "phonopy, phonon spectrum and thermal properties from given force constants (32 atoms): 6 s on 4 vCPUs (AMD EPYC).", "phonopy, phonon density of states from given force constants (32 atoms): 2 s on 4 vCPUs (AMD EPYC).", "phonopy, phonon dispersion from given force constants (32 atoms): 2 s on 4 vCPUs (AMD EPYC).", "Together these used 35 vCPU-hours."]}}